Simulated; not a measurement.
{"material": "amorphous Ti₄₉Nb₃₇Si₁₄ oxide", "family": "optical oxide films and glasses", "design": {"base": "Ti", "second": "Si", "second_percent": 14, "third": "Nb", "third_percent": 37, "fourth": null, "fourth_percent": 0}, "nominal_atomic_percent": {"Nb": 11.62, "O": 68.6, "Si": 4.4, "Ti": 15.38}, "method": "The learned potential PET-MAD-S 1.6 cooled 6 melts of about 100 atoms (starting temperature 3100 to 3800 K) at 68 to 83 K/ps, with its pressure corrected to DFT's, to 45% of their starting temperature, and then to 300 K in a few ps. r²SCAN+rVV10 then relaxed each glass's atoms and volume at 0 K. Springs kept the hot anions from pairing. So fast a quench leaves more disorder than a real glass has, and the composition may really crystallise or unmix. VASP then calculated the cells in r²SCAN+rVV10 at one k-point, without spin. A cell counts as relaxed if no force is over 0.15 eV/Å. A learned potential proposes how the ions follow a strain or a field, and directions in which it slides are pinned. That can leave one cell's modulus a fifth too high. The moduli are Voigt's averages, an upper bound. Neighbours are counted within 1.32 times the cation's usual distance to its three nearest anions, and their means are over the cations. The mean bond length averages each kind of bond's median. The formation energy is from the elements' crystals and molecules, whose runs had their own cutoff and k-meshes, with no correction. The electrons' responses are plain r²SCAN's. The spectrum is of independent electrons on a finer mesh, with the empty bands raised by HSE06's shift. Tauc's line is fitted where α is 30,000 to 200,000 per cm, and no gap is given where it ends well below the cells' lowest transitions. The index is at 633 nm, from ε∞ in a finite field, with that spectrum's dispersion.", "check_against_measurements": {"summary": "Against measurements on dense films and bulk glasses of oxides and oxynitrides, this method's mean error, and its root-mean-square error in a change, were: density 1% low and 5% (45 cases); Young's modulus 18% low and 21% (29 cases); index 1% high and 3% (34 cases); dielectric constant κ 3% low and 37% (76 cases); Tauc gap 13% low and 23% (31 cases, and 1 with no value). Over amorphous materials of all sorts, they were 1% high and 2% for 50 bond lengths, and 1% high and 13% for 53 coordination numbers. No formation energy or thermal conductivity was compared.", "properties": {"density": {"bar": "met", "least_change_taken_as_resolved": "12%"}, "Young's modulus": {"bar": "missed, with an error in a change of 21% (23% among films), against a bar of 11% and 64% for predicting no change", "least_change_taken_as_resolved": "26%"}, "refractive index": {"bar": "missed, with an error in a change of 4.1% among films, against a bar of 3.5% and 19% for predicting no change", "least_change_taken_as_resolved": "7%"}, "dielectric constant κ": {"bar": "missed, with an error in a change of 37% (45% among films), against a bar of 15% and 90% for predicting no change", "least_change_taken_as_resolved": "57%"}, "Tauc gap": {"bar": "missed, with an error in a change of 23%, against a bar of 9% and 39% for predicting no change", "least_change_taken_as_resolved": "26%"}, "mean bond length": {"bar": "missed, with an error in a change of 2.7% among films, against a bar of 2% and 22% for predicting no change", "least_change_taken_as_resolved": "4%"}, "mean coordination number": {"bar": "missed, with an error in a change of 13% (15% among films), against a bar of 10% and 69% for predicting no change", "least_change_taken_as_resolved": "17%"}}}, "density_g_per_cm3": {"mean": 3.921, "standard_error": 0.062, "cells": 6}, "youngs_modulus_gpa": {"mean": 92.575, "standard_error": 6.933, "cells": 6}, "refractive_index": {"mean": 2.179, "standard_error": 0.036, "cells": 4}, "static_dielectric_constant": {"mean": 20.203, "standard_error": 1.379, "cells": 4}, "tauc_gap_ev": {"mean": 4.101, "standard_error": 0.091, "cells": 4}, "mean_coordination": {"mean": 5.302, "standard_error": 0.059, "cells": 6}, "mean_bond_length_angstrom": {"mean": 1.909, "standard_error": 0.006, "cells": 6}, "formation_energy_ev_per_atom": {"mean": -3.056, "standard_error": 0.005, "cells": 6}, "reuss_lower_bound_on_youngs_modulus_gpa": 82.749, "neighbours": {"Nb": {"O": {"number": 5.643, "median_distance_angstrom": 1.96}}, "O": {"Nb": {"number": 0.956, "median_distance_angstrom": 1.96}, "Si": {"number": 0.254, "median_distance_angstrom": 1.628}, "Ti": {"number": 1.215, "median_distance_angstrom": 1.927}}, "Si": {"O": {"number": 4.038, "median_distance_angstrom": 1.628}}, "Ti": {"O": {"number": 5.398, "median_distance_angstrom": 1.927}}}, "spectrum": {"note": "Near and below the gap it includes the defect states that so fast a quench leaves.", "photon_energy_ev": [3.1, 3.6, 4.1, 4.6, 5.1, 5.6, 6.1, 6.6, 7.1], "epsilon_2": [0.0, 0.0, 0.03, 0.837, 3.252, 5.401, 5.813, 5.5, 5.093]}, "notes_on_the_results": {"remarks": ["HSE06's highest filled and lowest empty levels at Γ, which may be a defect's, lie 4.27, 4.22, 4.18, 4.01 eV apart in the cells. It puts the six levels on each side of the gap 1.14 eV further apart, on average, than r²SCAN does.", "Tauc's line is fitted to the cells' mean r²SCAN spectrum of independent electrons, raised by that much, where α is 30,000 to 200,000 cm⁻¹. α first reaches 10,000 cm⁻¹ at 4.25 eV and 100,000 cm⁻¹ at 4.70 eV.", "The cells' own indices are 2.123, 2.161, 2.147, 2.283, and those cells' mean density is 3.882 g/cm³."]}, "run_times": ["melt and quench on the learned potential PET-MAD-S 1.6 (with VASP's single points, to correct its pressure), 6 runs (98 to 102 atoms): 7,149 to 8,272 s each on 4 vCPUs (AMD EPYC).", "r²SCAN+rVV10 relaxation in VASP, 6 runs (98 to 102 atoms): 333 to 7,093 s each on 16 vCPUs (AMD EPYC, Intel Xeon).", "r²SCAN response to a field in VASP, 4 runs (99 to 102 atoms): 1,188 to 4,047 s each on 16 vCPUs (AMD EPYC, Intel Xeon).", "r²SCAN+rVV10 force constants in VASP, 4 runs (99 to 102 atoms): 608 to 1,056 s each on 16 vCPUs (AMD EPYC, Intel Xeon).", "r²SCAN+rVV10 elastic constants in VASP, 6 runs (98 to 102 atoms): 1,178 to 2,481 s each on 16 vCPUs (AMD EPYC).", "HSE06 levels in VASP, 4 runs (99 to 102 atoms): 295 to 364 s each on 16 vCPUs (AMD EPYC).", "r²SCAN optical spectrum in VASP, 4 runs (99 to 102 atoms): 792 to 1,002 s each on 16 vCPUs (AMD EPYC, Intel Xeon).", "r²SCAN response to a field in VASP (again, by damped steps, as the Born charges had missed their sum rule) (102 atoms): 2,618 s on 16 vCPUs (Intel Xeon)."]}